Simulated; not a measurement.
{"formula": "Y4ScPd5", "space_group": "P4/mmm", "property": "orbital make-up of the electronic states", "method": {"name": "r²SCAN, with Löwdin's projections of the states", "program": "our DFT code", "known_error": "In our tests on 61 crystals, our DFT code and VASP agreed within 0.05 eV on a centre and 1 point on a share nine times in ten, but another choice of orbitals often changes a share by 10 to 60% of itself, and typically moves a centre by 0.1 eV, or by 0.3 for an early metal's d and 0.7 for a metal's p."}, "notes": ["Our DFT code projects the states on free atoms' orbitals, made orthogonal by Löwdin's method, and our own script averages over energy, so counts and shares are approximate.", "A shell's centre is the mean energy of the middle 80% of its filled states, over all its element's atoms, and its marks are the means around their 10% and 90% points. Its count includes its share of the bonds, so a formally empty shell has one too.", "Energies are from the Fermi level, and states are counted down to −12 eV, or −17 for Y 4d and Sc 3d. A shell may have gaps between its marks, so its centre is a mean and needn't be a level. Weight in a distant band can pull a mark far out, and the centre too.", "Densities of states are of both spins, and are converged to about 5%, except beside narrow peaks and in dips. Those at the Fermi level are averaged over about 0.1 eV, so beside a steep edge they take in its tail.", "The rest of the states lies in shells that aren't named, such as most elements' outer s, or in no orbital, as between the atoms. Most metals' empty p shells aren't projected on, so their neighbours' counts and shares take in part of that weight.", "The d shells of Y and Sc are wide enough to take in part of the neighbours' states, so their weight in the filled states and at the Fermi level can be too high."], "structure": {"cell": {"a": 3.455, "c": 17.336}, "sites": [["Y", "2g", 0, 0, 0.1932], ["Y", "2g", 0, 0, 0.3976], ["Sc", "1a", 0, 0, 0], ["Pd", "1d", 0.5, 0.5, 0.5], ["Pd", "2h", 0.5, 0.5, 0.0876], ["Pd", "2h", 0.5, 0.5, 0.295]], "relaxed_in": "r²SCAN", "starting_structure": "a calculated one from the Alexandria database"}, "values": {"filled_shells": {"Y 4d": {"electrons_per_atom": 2.0, "centre_eV": -2.48, "lower_mark_eV": -4.3, "upper_mark_eV": -0.3}, "Sc 3d": {"electrons_per_atom": 1.7, "centre_eV": -2.32, "lower_mark_eV": -4.3, "upper_mark_eV": -0.2}, "Pd 4d": {"electrons_per_atom": 9.3, "centre_eV": -3.48, "lower_mark_eV": -4.2, "upper_mark_eV": -2.5}}, "states_at_the_fermi_level_per_eV_per_atom": 0.6, "mean_states_per_eV_per_atom_in_ranges_from_the_fermi_level": {"−1.5 to 0 eV": 0.47, "−0.3 to 0 eV": 0.55, "0 to 0.3 eV": 0.63, "0 to 1.5 eV": 1.0}, "shares_at_the_fermi_level_percent": {"Y 4d": 45, "Pd 4d": 15, "Sc 3d": 13, "the rest": 27}, "states_at_the_fermi_level_per_eV_per_atom_of_its_element": {"Y 4d": 0.67, "Sc 3d": 0.77, "Pd 4d": 0.18}}, "ground_state": {"method": "r²SCAN", "program": "our DFT code", "energy_above_hull_meV_per_atom": 35, "magnetic_order": "none"}, "notes_on_the_results": {"notes": ["Within 1.5 eV of the Fermi level the density of states, per eV and atom and averaged over about 0.1 eV, is highest (1.54) at +1.30 eV. Within 1.5 eV of the Fermi level it is lowest (0.36) at −1.15 eV."]}, "run_times": {"this_property": ["Our DFT code, r²SCAN single point with density of states (10 atoms, 300 k-points, 1,444-point k-mesh for the density of states): 17 s on 16 vCPUs (AMD EPYC)."]}}